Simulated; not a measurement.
{"formula": "HgCrNpO6", "space_group": "C2/c", "property": "magnetic ground state among collinear orders", "method": {"name": "r²SCAN+U (U = 1 eV on Cr and 1 eV on Np)", "program": "dft", "known_error": "On oxides and halides with a U in our tests, it told rightly whether a magnet has a net moment or is an antiferromagnet in 158 of 184, missed measured ordered moments by 0.3 μB on average, and gave an order to 10 of 11 that really have none."}, "notes": ["The moments are spins alone, and a site's is that within a sphere whose radius is about 0.4 of its atom's shortest bond.", "A label such as O2 counts that element's sites, in the structure's order.", "The values with spin–orbit coupling rest on a further run, with no atom moved and the spins started along c. All the others leave it out. A small change in an actinide's spin doesn't show that the coupling matters little.", "The moments on neptunium are the spins alone, without the orbital moment, which opposes the spin and is usually as large or larger. The real moments on neptunium, and their order, may be quite different, or they may vanish.", "In our tests on oxides, the gap in r²SCAN with a U missed measured ones by 0.5 eV on average, and was about as often too wide as too narrow.", "With a U, an order of the d orbitals can distort a crystal far more than it really does."], "caution": "Some of these results are doubtful; see the notes after them.", "structure": {"cell": {"a": 5.568, "b": 8.901, "c": 10.01, "beta": 91.26}, "sites": [["Hg", "4a", 0, 0, 0], ["Cr", "4e", 0, 0.2826, 0.25], ["Np", "4e", 0, 0.6258, 0.25], ["O", "8f", 0.12, 0.4522, 0.1468], ["O", "8f", 0.1453, 0.1486, 0.1378], ["O", "8f", 0.1887, 0.2236, 0.6509]], "relaxed_in": "r²SCAN+U (U = 1 eV on Cr and 1 eV on Np)", "starting_structure": "a calculated one from the Alexandria database"}, "values": {"magnetic_order": "ferromagnetic", "kind_of_order_is_decided_in_this_method": false, "net_moment_μB_per_formula_unit": 3.0, "magnetisation_T": 0.28, "site_moments_μB": {"Cr": 1.67, "Np": 1.06, "O2": -0.07, "O3": -0.05, "O1": -0.08}, "with_spin_orbit": {"sizes_of_spin_moments_μB": {"Cr": 1.68, "Np": 0.97}, "net_spin_moment_μB_per_formula_unit": 2.94}, "without_it_on_the_same_k_points": {"sizes_of_spin_moments_μB": {"Cr": 1.67, "Np": 1.06}, "net_spin_moment_μB_per_formula_unit": 3.0}, "list_of_orders": [{"order": "parallel spins", "energy_meV_per_magnetic_atom": 0}, {"order": "spins opposed in none of the Cr–Np pairs at 3.05 Å, none at 3.11 Å, half at 5.07 Å and half of the Cr–Cr pairs at 5.70 Å", "energy_meV_per_magnetic_atom": 0.2}, {"order": "spins opposed in none of the Cr–Np pairs at 3.05 Å, none at 3.11 Å, all at 5.07 Å and all of the Cr–Cr pairs at 5.70 Å", "energy_meV_per_magnetic_atom": 0.5}, {"order": "spins opposed in all of the Cr–Np pairs at 3.05 Å, none at 3.11 Å, none at 5.07 Å and none of the Cr–Cr pairs at 5.70 Å", "energy_meV_per_magnetic_atom": 1.7}, {"order": "Cr opposed to Np (spins opposed in all of the Cr–Np pairs at 3.05 Å, all at 3.11 Å, all at 5.07 Å and none of the Cr–Cr pairs at 5.70 Å)", "energy_meV_per_magnetic_atom": 19.7}]}, "ground_state": {"method": "r²SCAN+U", "program": "dft", "energy_above_hull_meV_per_atom": 85}, "notes_on_the_results": {"notes": ["By their coarse meshes of k-points, the list's energies can be several meV off.", "The crystal's relaxation moved far from the starting structure.", "The crystal's relaxation began in space group P-31c with 18 atoms in the primitive cell, and didn't keep that symmetry.", "The magnetic order is undecided, since the lowest states are too close to rank with confidence. One of them has opposed spins and no net moment, and the values are for another.", "This is the lowest state found from 35 collinear starts. The list's distances and energies, per Cr or Np atom, are from rougher runs with fewer k-points, on one structure close to the final one. In the rougher runs, an opposed order at +1.7 meV per Cr or Np atom has a gap in r²SCAN+U that is 0.45 eV wider than parallel spins'. The list leaves out further states, from +2.2 up.", "The states in the list of orders may have different fillings of the f orbitals, and much of their differences in energy may not be a coupling of the spins.", "Parallel spins gain 73 meV per Cr or Np atom by a distortion that changes the crystal's symmetry, to which an opposed order led. Much of that gain may come from another filling of the f orbitals, and not from the atoms' moves.", "The electrons with a U may settle in several states, and this is the lowest that a search found in this cell. The orbitals with a U have less symmetry than the starting structure, and the atoms were free to follow."]}}